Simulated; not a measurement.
{"formula": "Be2TeSe", "space_group": "P-4m2", "property": "spin–orbit splittings at the band edges", "method": {"name": "r²SCAN with spin–orbit coupling", "program": "dft", "known_error": "In our tests on 11 semiconductors with no atom heavier than tellurium, r²SCAN's split-off energies were typically 5% under the measured ones (in Carrier and Wei, arXiv:cond-mat/0403409), while its gaps are usually too narrow, and its spin splittings have had only one test against measurement (Sakano et al., arXiv:1205.3005)."}, "notes": ["The bands, and so the gap, were made self-consistent with spin–orbit coupling, with no atom moved.", "The remaining notes are on the crystal's structure and ground state.", "The gap in r²SCAN is typically 20 to 30% too narrow, by our tests.", "With spin–orbit coupling a gap in r²SCAN is usually too narrow, so it needn't be nearer the real one than the gap without."], "values": {"r²SCAN_gap_without_the_coupling_eV": 2.29, "r²SCAN_gap_with_the_coupling_eV": 2.04, "valence_top_at": "Γ", "conduction_bottom_at": "Γ", "valence_split_off_energy_eV": 0.73, "valence_spin_splitting_meV": 0, "valence_spin_splitting_coefficient_α_eV_Å": "under 0.05", "conduction_spin_splitting_meV": 0, "conduction_spin_splitting_coefficient_α_eV_Å": "under 0.05"}, "structure": {"cell": {"a": 3.834, "c": 5.407}, "sites": [["Be", "2g", 0, 0.5, 0.2705], ["Te", "1a", 0, 0, 0], ["Se", "1c", 0.5, 0.5, 0.5]], "relaxed_in": "r²SCAN", "starting_structure": "a calculated one from the Open Quantum Materials Database"}, "ground_state": {"method": "r²SCAN", "program": "dft", "energy_above_hull_meV_per_atom": 42, "magnetic_order": "none"}, "notes_on_the_results": {"notes": ["Without the coupling, the valence edge at Γ has three levels within 197 meV. With it, the second pair of levels there lies 151 meV lower than the first, and the third 820 meV lower. That fits one threefold level which the crystal field has split, with a split-off energy of 726 meV, though the levels' orbitals weren't examined.", "Without the coupling, the conduction edge isn't a threefold level that lies clear of the other bands, so it gets no split-off energy.", "Spins at the valence edge: the band's two branches lie within 1 meV of each other. Near Γ they have no splitting that is linear in k, or one with a coefficient under 0.05 eV Å.", "Spins at the conduction edge: the band's two branches lie within 1 meV of each other. Near Γ they have no splitting that is linear in k, or one with a coefficient under 0.05 eV Å."]}, "run_times": {"this_property": ["r²SCAN+SOC single point with band energies (4 atoms, 108 k-points, with a search for the band edges over many further k-points): 14 s on 4 vCPUs (AMD EPYC)."]}}